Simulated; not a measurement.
{"formula": "Mg5SeS4", "space_group": "I4/mmm", "property": "point defect", "of": {"defect": "Se on S's site", "site": ["S", "4e", 0, 0, 0.1018]}, "method": {"name": "r²SCAN supercell at one k-point, searched from several starting structures in PBEsol, corrected for its size, and set against HSE06's band edges", "program": "VASP 6.6.1, with our DFT code for the band edges and the permittivity, and pydefect 0.10.1 for the correction", "known_error": "This sort of defect wasn't checked systematically, but donors' levels deeper than 0.1 eV were 0.4 eV from measured ones on average, and anion vacancies' 0.6 eV, and localised holes were up to 0.8 eV too deep; formation energies were 0.5 eV off for Schottky and Frenkel pairs, nearly all in halides, and a like calculation of neutral oxygen vacancies was 0.8 eV off."}, "notes": ["Aligned by the mean electrostatic potential, HSE06's valence-band top lies 0.40 eV below r²SCAN's, and its conduction-band bottom 0.07 eV below r²SCAN's, whose gap is 3.19 eV with the supercell's settings. Unless it is said below, a deep level stays put while those edges move, so its depth changes by that edge's shift.", "The remaining notes are on the crystal's structure and ground state.", "The gap in r²SCAN is typically 20 to 30% too narrow, by our tests."], "caution": "Some of these results are doubtful; see the notes after them.", "values": {"host_band_gap_eV": 3.51, "stable_charges": [1, 0], "transition_levels": [{"charges": "+1/0", "above_valence_band_eV": 0.18, "below_conduction_band_eV": 3.33}], "formation_energy_with_fermi_level_at_valence_band_top_eV": {"+2": 0.1, "+1": -0.14, "0": 0.04}, "formation_energy_with_fermi_level_in_mid_gap_eV": 0.04, "growth_for_these_energies": {"favours_the_defect": "most", "chemical_potentials_from_elements_at_0_K_eV": {"Se": -2.95, "S": -3.35}, "in_equilibrium_with": ["the phases into which the crystal would decompose, in its place", "solid MgS from the Materials Project", "solid MgSe from the Materials Project"]}, "unpaired_electrons": {"+1": 1, "0": 0}}, "structure": {"cell": {"a": 3.722, "c": 26.274}, "sites": [["Mg", "2a", 0, 0, 0], ["Mg", "4e", 0, 0, 0.2003], ["Mg", "4e", 0, 0, 0.3964], ["Se", "2b", 0, 0, 0.5], ["S", "4e", 0, 0, 0.1018], ["S", "4e", 0, 0, 0.2989]], "relaxed_in": "r²SCAN", "starting_structure": "a calculated one from the Alexandria database"}, "ground_state": {"method": "r²SCAN", "program": "our DFT code", "energy_above_hull_meV_per_atom": 13, "magnetic_order": "none"}, "notes_on_the_results": {"notes": ["Charges from +2 to −2 were calculated, in a supercell of 90 atoms whose images lie 11.2 Å apart. There, at one mean-value k-point, away from Γ, VASP relaxed 17 defect structures with PBEsol, and then, with r²SCAN, the best at each charge that the defect held. A relaxation stops, often at its first step in the second functional, once it is predicted to gain under 4 meV more in the first or 8 meV in the second, and that gain is counted. One that runs out of steps may have up to 50 meV left. The size correction (after Kumagai and Oba) uses a static permittivity of 15.5 to 15.9 by axis. Of two sites it is on the one that is lowest at a charge of 0, by 0.05 eV in PBEsol. Its other charges were started only there, and on another site its levels may differ.", "At the level (+1/0) the hole is localised on a pair of Se that were 3.75 Å apart. Its energy is taken from the orbital that it empties, in the distorted cell with that orbital filled, since r²SCAN would spread it out, and moves with the valence-band top from r²SCAN to HSE06. In our tests holes that spread this far over their neighbours came out 0.2 to 0.3 eV too deep in a cell of the usual size.", "At a charge of 0, it has 6 Mg at 2.66 to 2.74 Å, where S had 6 Mg at 2.59 to 2.68 Å. At a charge of +1 the defect has the localised hole. It is shared by two Se, which close from 3.75 to 3.55 Å and hold 33% and 22% of its orbital.", "At a charge of +2 it or the atoms near it can rearrange, but the best such structure that was found misses being stable by 0.24 eV where it comes nearest: it has 1 S at 2.35 Å and 4 Mg at 2.61 to 2.81 Å, where S had 6 Mg at 2.59 to 2.68 Å (of which 2 Mg are now 3.32 to 3.43 Å away), and lies 0.6 Å off the site, and one S atom has moved 0.7 Å towards the defect's site.", "These energies put the crystal 13 meV per atom above its competing phases of other formulas, which is within the functional's error, so it is taken as level with them, which narrows the chemical potentials' range or fixes them.", "The following capture's numbers are only for information, and aren't settled, since the carrier is loosely trapped, and in GaN such a one's emission came out 0.8 eV too low. At a charge of +1 the defect can capture an electron from the conduction-band bottom, which frees 3.33 eV. The atoms then move, by 2.0 amu^½ Å in mass-weighted distance, and give 0.46 eV to phonons, so the emission peaks at 2.88 eV. Of that relaxation, 0.20 eV is the correction for the cell's size, mostly for the ions' polarisation beyond it. The motion and its forces are only those within the cell. By the forces that set off that motion, the phonons' mean energy is 34 meV, and so the Huang–Rhys factor is 13. That makes the band 0.29 eV wide at half its height in the cold, and 0.39 eV at 300 K. The two states' parabolas cross 4.5 eV up, which is the classical barrier to capture without light. Any error in HSE06's gap passes into these energies.", "With the Fermi level less than 0.14 eV above the valence-band top its energy is below zero, so it would form until it had pushed the Fermi level back.", "At a charge of +1 the hole is no deeper than so loose a carrier can come out too deep, so it may not be localised at all. An electron that might trap itself beside it wasn't sought. Only the nearest neighbours are listed, so longer bonds may be left out. HSE06 often makes so wide a gap too narrow, by a few tenths of an eV or, in the widest, by over 2 eV, so levels may lie further from one edge or both than is given, and one just inside the true gap may be missed. The edges' error also passes into the formation energies of charged states, and of those with a shallow or localised carrier."]}, "run_times": {"this_property": ["Our DFT code, r²SCAN single point (10 atoms, 49 k-points): 6 s on 4 vCPUs (AMD EPYC).", "Our DFT code, HSE06 single point with band energies (10 atoms, 25 k-points, bands at 4 k-points): 22 s on 16 vCPUs (AMD EPYC).", "Our DFT code, r²SCAN single point with band energies (10 atoms, 144 k-points, bands at 4 k-points): 6 s on 4 vCPUs (AMD EPYC).", "Our DFT code, r²SCAN DFPT Γ-point phonons, permittivity and Born charges with their ground state (10 atoms, 49 k-points, further k-points of its own for the field's response): 23 s on 16 vCPUs (Intel Xeon).", "pydefect, finite-size charge corrections, 20 runs: 2 to 9 s each on 4 vCPUs (AMD EPYC), summing to 79 s.", "Its runs, timed or not, include those on the perfect crystal, and any on an element, but not those behind its hull of competing phases."]}}